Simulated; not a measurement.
{"formula": "LaYCu2As4", "space_group": "P4mm", "property": "Bader charges", "method": {"name": "r²SCAN, with Bader's analysis of the density", "program": "our DFT code", "known_error": "In our tests on over 100 crystals, our DFT code's and VASP's mean charges of an element differed by 0.01 e in the median, and by about 0.3 e at most, in perchlorates, where our DFT code's match a calculation with all the electrons."}, "notes": ["Sites are numbered by element in the order of the structure's list, and are given only where an element's atoms differ by 0.05 e or more.", "A Bader charge is not an oxidation state: in a salt it's usually smaller, and in an alloy it also counts how the atoms share the space.", "Our own script averages the atoms' charges, and gives any maximum of the density on a bond between two like atoms of a non-metal or metalloid to those atoms.", "Electrons between the atoms, as in an electride, count as an atom's unless the density has a maximum there."], "values": {"mean_charges_e": {"La": 1.57, "Y": 1.77, "Cu": 0.12, "As": -0.89}, "charges_of_unlike_sites_e": {"As1": -1.18, "As2": -1.1, "As3": -0.65}, "mean_basin_volumes_Å3": {"La": 21.2, "Y": 15.1, "Cu": 13.1, "As": 23.9}}, "structure": {"cell": {"a": 3.945, "c": 10.17}, "sites": [["La", "1a", 0, 0, 0], ["Y", "1b", 0.5, 0.5, 0.4756], ["Cu", "2c", 0.5, 0, 0.7286], ["As", "1a", 0, 0, 0.5787], ["As", "1b", 0.5, 0.5, 0.8768], ["As", "2c", 0.5, 0, 0.2467]], "relaxed_in": "r²SCAN", "starting_structure": "a calculated one from the Open Quantum Materials Database"}, "ground_state": {"method": "r²SCAN", "program": "our DFT code", "energy_above_hull_meV_per_atom": 7, "magnetic_order": "none"}, "run_times": {"this_property": ["Our DFT code, r²SCAN single point with Bader charges (8 atoms, 588 k-points): 33 s on 4 vCPUs (AMD EPYC)."]}}